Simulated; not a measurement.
{"formula": "InSb3", "space_group": "Amm2", "property": "orbital make-up of the electronic states", "method": {"name": "r²SCAN+rVV10, with Löwdin's projections of the states", "program": "our DFT code", "known_error": "In our tests on 61 crystals, our DFT code and VASP agreed within 0.05 eV on a centre and 1 point on a share nine times in ten, but another choice of orbitals often changes a share by 10 to 60% of itself, and typically moves a centre by 0.1 eV, or by 0.3 for an early metal's d and 0.7 for a metal's p."}, "notes": ["Our DFT code projects the states on free atoms' orbitals, made orthogonal by Löwdin's method, and our own script averages over energy, so counts and shares are approximate.", "A shell's centre is the mean energy of the middle 80% of its filled states, over all its element's atoms, and its marks are the means around their 10% and 90% points. Its count includes its share of the bonds, so a formally empty shell has one too.", "Energies are from the Fermi level, and states are counted down to −17 eV. A shell may have gaps between its marks, so its centre is a mean and needn't be a level. Weight in a distant band can pull a mark far out, and the centre too.", "Densities of states are of both spins, and are converged to about 5%, except beside narrow peaks and in dips. Those at the Fermi level are averaged over about 0.1 eV, so beside a steep edge they take in its tail.", "The rest of the states lies in shells that aren't named, such as most elements' outer s, or in no orbital, as between the atoms.", "These states are calculated without spin–orbit coupling, which would split In 5p and Sb 5p."], "values": {"filled_shells": {"In 5s": {"electrons_per_atom": 1.3, "centre_eV": -5.22, "lower_mark_eV": -9.4, "upper_mark_eV": -1.9}, "In 5p": {"electrons_per_atom": 1.8, "centre_eV": null, "lower_mark_eV": null, "upper_mark_eV": -0.7}, "Sb 5s": {"electrons_per_atom": 1.7, "centre_eV": -9.12, "lower_mark_eV": -11.6, "upper_mark_eV": -3.9}, "Sb 5p": {"electrons_per_atom": 3.2, "centre_eV": -2.93, "lower_mark_eV": -7.3, "upper_mark_eV": -0.7}}, "states_at_the_fermi_level_per_eV_per_atom": 0.27, "mean_states_per_eV_per_atom_in_ranges_from_the_fermi_level": {"−1.5 to 0 eV": 0.54, "−0.3 to 0 eV": 0.34, "0 to 0.3 eV": 0.22, "0 to 1.5 eV": 0.37}, "shares_at_the_fermi_level_percent": {"Sb 5p": 70, "In 5p": 12, "Sb 5s": 8, "In 5s": 7, "the rest": 2}, "states_at_the_fermi_level_per_eV_per_atom_of_its_element": {"In 5s": 0.073, "In 5p": 0.13, "Sb 5s": 0.03, "Sb 5p": 0.25}}, "structure": {"cell": {"a": 6.012, "b": 6.025, "c": 6.515}, "sites": [["In", "2a", 0, 0, 0], ["Sb", "2a", 0, 0, 0.4454], ["Sb", "2b", 0.5, 0, 0.4939], ["Sb", "2b", 0.5, 0, 0.9285]], "relaxed_in": "r²SCAN+rVV10", "starting_structure": "a calculated one from the Alexandria database"}, "ground_state": {"method": "r²SCAN+rVV10", "program": "our DFT code", "energy_above_hull_meV_per_atom": 81, "magnetic_order": "none"}, "notes_on_the_results": {"notes": ["Part of In 5p lies far down, among the s bands, which pull its lower mark down to −10.4 eV, and can pull its centre too, which comes out at −3.89 eV, so neither is given as a value.", "Within 1.5 eV of the Fermi level the density of states, per eV and atom and averaged over about 0.1 eV, is highest (0.71) at −0.50 eV. Within 1.5 eV of the Fermi level it is lowest (0.20) at +0.25 eV.", "The remaining notes are on the crystal's structure and ground state.", "Another structure of this formula, one built by analogy with a form of InP₃, in space group R-3m, lies 6 meV per atom below the crystal."]}, "run_times": {"this_property": ["Our DFT code, r²SCAN+rVV10 single point with density of states (4 atoms, 384 k-points, 2,475-point k-mesh for the density of states): 21 s on 16 vCPUs (Intel Xeon)."]}}